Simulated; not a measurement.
{"formula": "CeNiGe2", "space_group": "Cmcm", "property": "surface energy and work function", "of": {"face": "(1 3 1)", "termination": "Ni, with Ge at 0.46 Å beneath it as cut"}, "method": {"name": "r²SCAN on a slab", "program": "dft", "known_error": "In our r²SCAN tests on four faces of Fe and Ni, work functions were 0.25 to 1.0 eV too low, and Fe's mean surface energy matched measurement; other magnets' are untested."}, "notes": ["The slab was started in the crystal's magnetic order, and no other was tried at the face.", "Its f electrons can settle in other orbitals than the crystal's, which isn't checked directly. In our tests that moved a metal's surface energy by about 0.1 J/m², and made an oxide's far too high.", "The surface stress is rough: in our test on one face of a metal, it went from 0.8 to 1.9 N/m with the mesh and the thickness.", "The moments are sizes, for each element's outermost atoms, however deep those lie. Each is within a sphere whose radius is about 0.4 of its atom's shortest bond, so a change in that bond at the face changes the value by that alone.", "The cut breaks 17.7 Ce–Ge (3.14 to 3.31 Å), 7.1 Ce–Ni (3.23 Å), 7.1 Ni–Ge (2.39 to 2.41 Å) and 1.8 Ge–Ge (2.54 Å) bonds per nm², for the two new faces together.", "The slab is bare and stoichiometric. A learned potential (PET-OMat) chose its cut and starting positions, from which r²SCAN relaxed it. A reconstruction may have been missed, and no other thickness was tried.", "The remaining notes are on the crystal's structure and ground state.", "r²SCAN leaves the 4f electron of trivalent Ce at the Fermi level, which can make an insulator a metal. A partly filled 4f shell has several states in r²SCAN, and a calculation can end in one that is up to 0.1 eV per atom above the lowest.", "r²SCAN can give a metal moments that are too large, or that the real one lacks, and can choose the wrong order."], "values": {"surface_energy_J_per_m2": 1.11, "work_function_eV": 3.78, "tensile_surface_stress_averaged_over_directions_N_per_m": 0.8, "outer_atoms_move_out_from_slab_middle_A": {"Ni": -0.61}, "moment_within_spheres_of_topmost_atoms_μB": {"Ce": 0.99}, "their_moment_within_spheres_in_the_crystal_μB": {"Ce": 0.88}}, "structure": {"cell": {"a": 4.269, "b": 16.62, "c": 4.209}, "sites": [["Ce", "4c", 0, 0.1093, 0.25], ["Ni", "4c", 0, 0.3175, 0.25], ["Ge", "4c", 0, 0.4573, 0.25], ["Ge", "4c", 0, 0.7502, 0.25]], "relaxed_in": "r²SCAN", "starting_structure": "a measured one from the Crystallography Open Database", "slab": {"atoms": 32, "thickness_A": 10.5, "surface_cell": {"a": 6.0, "b": 9.56, "gamma": 81.4}}}, "ground_state": {"method": "r²SCAN", "program": "dft", "energy_above_hull_meV_per_atom": 0, "magnetic_order": "antiferromagnetic"}, "run_times": {"this_property": ["The learned potential PET-OMat, first guess at the structure, which DFT may not use (16 atoms): 9 s on 4 vCPUs (AMD EPYC).", "The learned potential PET-OMat, screening and relaxations of candidate slabs, 3 runs (at most 96 atoms): from 36 s (1 face) to 2.2 min (12 faces) on 16 vCPUs, summing to 3.5 min.", "r²SCAN relaxation in a fixed cell, 3 runs (spin-polarised, cell with vacuum): from 3.2 min (32 atoms, 49 k-points, 5 steps) to 7.5 min (32 atoms, 28 k-points, 6 steps) on 16 vCPUs (Intel Xeon), summing to 18 min.", "r²SCAN single point, 6 runs (spin-polarised): from 95 s (16 atoms, 800 k-points) to 8.3 min (32 atoms, 60 k-points, cell with vacuum) on 16 vCPUs, summing to 25 min.", "Together these used 13 vCPU-hours.", "These runs were for 3 cuts of its faces together."]}}